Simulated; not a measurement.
{"material": "amorphous AlScO₃ on GaAs", "family": "amorphous insulators on silicon, germanium and other cubic channels", "design": {"channel": "GaAs", "host": "Al", "guest": "Sc", "share": 0.5, "nitrogen": 0}, "what": "one cell of amorphous AlScO₃", "formula": "Al23Sc23O69", "method": "Quenched from the melt with the learned potential PET-MAD, which also gave the vibrations, and relaxed with its cell in r²SCAN (our DFT code). The gap with vibrations is from one snapshot, so its difference from the gap at rest is noisy. A gap is at Γ. It passes over one filled level for every 20 anions, and up to as many empty ones that are spread over fewer than ten atoms. The number of empty levels that are passed over is 3 in r²SCAN, 0 in HSE06, and in dielectric-dependent PBE0 0 at rest and 0 in the snapshot. So those four gaps may not all end on the same level. With no empty level passed over in each, and the same filled ones, the gaps would be 4.33, 5.62, 6.76 and 6.65 eV. Our DFT code is version 0.2.0, and VASP is version 6.6.1, in our patched build r10. PET-MAD gives forces in two ways, as the gradient of its energy and by a quicker direct prediction, which needn't agree with it. This cell was quenched with the gradient, and the glasses in the method's own check against measurements with the direct forces. The optical permittivity is from r²SCAN in VASP.", "check_against_measurements": {"summary": "This method failed its check, against internal photoemission from one group on 12 channels and photoemission from seven groups on silicon. Between channels, a change in the insulator's conduction edge over the channel's valence edge was 0.68 eV off (root mean square), where 0.5 was allowed and predicting no change gives 0.70. A change of insulator was 0.69 eV off for electrons, against 0.64, and 0.87 for holes, against 0.92. Without silica, both were about twice as far off as predicting no change. Against internal photoemission, the conduction edges of insulators other than silica lay 0.5 eV too low on silicon, on average, and 0.5 eV too high on germanium. Barriers for holes were 0.7 eV too high on average, and Al₂O₃'s and HfO₂'s on silicon 0.9 to 2.3 eV too high. Nine of the alloy channels weren't compared, SiGe among them. The channel's gap, which the barrier for electrons subtracts, is unchecked, as are the density, the permittivity and the bonds.", "properties": {}}, "caveats": ["By our own rule, a cell is partly crystallised if its cations' strongest Bragg peak is over half a perfect crystal's. Glassy ones have 0.15 to 0.4 of it, and some lie between.", "The hybrid's gaps of these glasses can miss those of real films by about 2 eV either way. Silica's is 9.9 eV against a measured 8.9 (Afanas'ev and Stesmans, 2000)."], "quench_ps": 14.1, "partly_crystallised": false, "density_g_cm3": 3.381, "optical_permittivity_zz": 3.487, "gap_ev": {"r2scan": 4.703, "hse06": 5.621, "dielectric_dependent_pbe0": 6.764, "dielectric_dependent_pbe0_with_vibrations": 6.654}, "cations": {"Al": {"anions_around": 4.304, "median_bond_angstrom": 1.788}, "Sc": {"anions_around": 6.043, "median_bond_angstrom": 2.123}}, "largest_force_left_ev_angstrom": 0.058, "structure_from_learned_potential": {"lattice_angstrom": [[11.08, 0.0, 0.0], [0.0, 11.08, 0.0], [0.0, 0.0, 11.08]], "sites_fractional": [["O", 0.9495, 0.2315, 0.6068], ["Sc", 0.7622, 0.1742, 0.497], ["Sc", 0.057, 0.1276, 0.4917], ["O", 0.5684, 0.2136, 0.1445], ["O", 0.6096, 0.2376, 0.6038], ["O", 0.2603, 0.9469, 0.5048], ["O", 0.7115, 0.5835, 0.5746], ["Al", 0.7988, 0.6814, 0.6663], ["O", 0.2804, 0.3896, 0.295], ["O", 0.5921, 0.1121, 0.8759], ["O", 0.7919, 0.3664, 0.4865], ["O", 0.269, 0.1899, 0.1206], ["O", 0.6013, 0.716, 0.1205], ["O", 0.9991, 0.8286, 0.8407], ["O", 0.4736, 0.5294, 0.4789], ["Sc", 0.0058, 0.6945, 0.226], ["Sc", 0.5733, 0.9033, 0.4756], ["O", 0.5306, 0.9882, 0.6695], ["O", 0.396, 0.1581, 0.5916], ["Sc", 0.7467, 0.8185, 0.1404], ["Al", 0.5881, 0.2378, 0.9862], ["Al", 0.8314, 0.0962, 0.247], ["Sc", 0.5515, 0.05, 0.2353], ["Sc", 0.253, 0.6082, 0.0655], ["Al", 0.5474, 0.5727, 0.0687], ["O", 0.7692, 0.2379, 0.2842], ["Al", 0.6286, 0.3383, 0.2442], ["Al", 0.4851, 0.9965, 0.9281], ["Al", 0.4976, 0.1836, 0.4654], ["O", 0.3921, 0.628, 0.1873], ["O", 0.0843, 0.3942, 0.772], ["O", 0.1913, 0.2645, 0.5144], ["O", 0.9669, 0.47, 0.95], ["O", 0.5042, 0.8497, 0.8606], ["O", 0.4268, 0.5861, 0.9552], ["Al", 0.1967, 0.8833, 0.1047], ["O", 0.0491, 0.8293, 0.1136], ["O", 0.9812, 0.5134, 0.6209], ["O", 0.7464, 0.4621, 0.2284], ["Sc", 0.1919, 0.5182, 0.6819], ["O", 0.7213, 0.3165, 0.9587], ["Al", 0.5869, 0.8478, 0.7261], ["O", 0.8715, 0.6329, 0.8036], ["O", 0.9426, 0.0739, 0.8473], ["Al", 0.6986, 0.426, 0.845], ["O", 0.7247, 0.9921, 0.1981], ["O", 0.8876, 0.0643, 0.3971], ["O", 0.994, 0.965, 0.584], ["Sc", 0.8904, 0.385, 0.3117], ["Al", 0.1678, 0.3707, 0.4049], ["Al", 0.9571, 0.4936, 0.7946], ["Al", 0.2816, 0.0112, 0.3531], ["O", 0.3121, 0.3806, 0.7087], ["O", 0.1749, 0.6361, 0.8463], ["O", 0.8991, 0.7187, 0.547], ["Sc", 0.9742, 0.9796, 0.0015], ["O", 0.9924, 0.3582, 0.1459], ["Al", 0.0818, 0.3789, 0.0101], ["Sc", 0.3593, 0.7302, 0.8521], ["O", 0.5586, 0.3154, 0.3908], ["O", 0.3226, 0.71, 0.4621], ["Sc", 0.607, 0.4254, 0.549], ["Sc", 0.8202, 0.4793, 0.0612], ["O", 0.1566, 0.0047, 0.0143], ["O", 0.8809, 0.6557, 0.0722], ["Sc", 0.3141, 0.5682, 0.339], ["Al", 0.8944, 0.7355, 0.9298], ["O", 0.729, 0.8326, 0.4676], ["O", 0.0366, 0.2886, 0.3606], ["O", 0.9337, 0.5615, 0.3717], ["O", 0.1273, 0.7065, 0.6173], ["O", 0.5224, 0.7692, 0.6057], ["Sc", 0.4409, 0.8065, 0.1681], ["O", 0.1407, 0.0803, 0.3343], ["Al", 0.1974, 0.7992, 0.4973], ["O", 0.4516, 0.3147, 0.9523], ["Sc", 0.4257, 0.446, 0.8301], ["O", 0.071, 0.7686, 0.402], ["O", 0.58, 0.4371, 0.7425], ["Sc", 0.7727, 0.6562, 0.4132], ["O", 0.7593, 0.0702, 0.6586], ["O", 0.6752, 0.5385, 0.9615], ["O", 0.3664, 0.6068, 0.7089], ["Sc", 0.3672, 0.3413, 0.13], ["O", 0.6188, 0.0766, 0.4294], ["Sc", 0.8829, 0.958, 0.726], ["O", 0.8491, 0.7758, 0.2868], ["O", 0.1853, 0.1347, 0.709], ["Al", 0.027, 0.6214, 0.4995], ["O", 0.8224, 0.8682, 0.9838], ["Sc", 0.0936, 0.1935, 0.1993], ["O", 0.7415, 0.8175, 0.7305], ["O", 0.527, 0.4391, 0.1581], ["O", 0.297, 0.7874, 0.0234], ["O", 0.2307, 0.4322, 0.0342], ["O", 0.1627, 0.6095, 0.2182], ["Al", 0.6175, 0.1182, 0.7117], ["Al", 0.1248, 0.7672, 0.7674], ["Sc", 0.3237, 0.008, 0.6874], ["Al", 0.2402, 0.1317, 0.974], ["O", 0.165, 0.516, 0.4755], ["Al", 0.4279, 0.6505, 0.5677], ["O", 0.8285, 0.4001, 0.7524], ["O", 0.4071, 0.1074, 0.3499], ["Sc", 0.0377, 0.212, 0.7804], ["O", 0.352, 0.0678, 0.8761], ["O", 0.9517, 0.093, 0.1447], ["O", 0.5192, 0.877, 0.3112], ["Sc", 0.9091, 0.8801, 0.4417], ["Al", 0.8927, 0.3798, 0.6058], ["O", 0.2573, 0.854, 0.7556], ["O", 0.113, 0.2319, 0.9505], ["Al", 0.2779, 0.2473, 0.6391], ["O", 0.2827, 0.9011, 0.2366], ["O", 0.4907, 0.9691, 0.0818]]}, "structure_after_r2scan": {"lattice_angstrom": [[11.196, -0.049, 0.06], [-0.049, 11.257, -0.058], [0.06, -0.058, 10.752]], "sites_fractional": [["O", 0.9497, 0.2338, 0.6136], ["Sc", 0.7629, 0.176, 0.5], ["Sc", 0.0519, 0.1277, 0.4861], ["O", 0.5685, 0.2134, 0.146], ["O", 0.6117, 0.2352, 0.6092], ["O", 0.2597, 0.9446, 0.5047], ["O", 0.7108, 0.5845, 0.5694], ["Al", 0.7948, 0.6836, 0.6639], ["O", 0.2774, 0.3881, 0.2924], ["O", 0.5927, 0.1101, 0.8806], ["O", 0.7949, 0.3645, 0.4879], ["O", 0.2774, 0.1893, 0.1184], ["O", 0.6004, 0.7163, 0.1264], ["O", 0.0013, 0.8293, 0.8383], ["O", 0.4737, 0.5285, 0.4753], ["Sc", 0.0096, 0.6938, 0.2235], ["Sc", 0.5803, 0.904, 0.4781], ["O", 0.5333, 0.9856, 0.6694], ["O", 0.3971, 0.1584, 0.597], ["Sc", 0.7455, 0.8195, 0.1406], ["Al", 0.5871, 0.2393, 0.9853], ["Al", 0.8305, 0.0985, 0.244], ["Sc", 0.5534, 0.0506, 0.2365], ["Sc", 0.2512, 0.6065, 0.0547], ["Al", 0.5376, 0.5761, 0.076], ["O", 0.7712, 0.2407, 0.2767], ["Al", 0.6295, 0.3393, 0.2435], ["Al", 0.4854, 0.9962, 0.9301], ["Al", 0.5005, 0.182, 0.4692], ["O", 0.3947, 0.6241, 0.1811], ["O", 0.0761, 0.3944, 0.8021], ["O", 0.189, 0.2622, 0.5176], ["O", 0.9628, 0.4885, 0.9646], ["O", 0.5055, 0.8499, 0.8653], ["O", 0.4264, 0.5876, 0.9503], ["Al", 0.1988, 0.8809, 0.1024], ["O", 0.0526, 0.825, 0.1069], ["O", 0.9899, 0.5077, 0.6273], ["O", 0.7455, 0.4675, 0.2388], ["Sc", 0.1884, 0.5167, 0.687], ["O", 0.7156, 0.3228, 0.9587], ["Al", 0.5882, 0.8474, 0.7281], ["O", 0.8691, 0.6375, 0.8026], ["O", 0.945, 0.0722, 0.8489], ["Al", 0.6905, 0.4295, 0.8439], ["O", 0.7256, 0.9925, 0.1986], ["O", 0.8848, 0.0657, 0.3971], ["O", 0.992, 0.9668, 0.5828], ["Sc", 0.8955, 0.3813, 0.3041], ["Al", 0.1667, 0.3676, 0.4066], ["Al", 0.951, 0.4993, 0.8024], ["Al", 0.2813, 0.0146, 0.3522], ["O", 0.3008, 0.379, 0.7128], ["O", 0.1736, 0.6372, 0.851], ["O", 0.901, 0.7132, 0.545], ["Sc", 0.9784, 0.9782, 0.0032], ["O", 0.0012, 0.3542, 0.1413], ["Al", 0.0819, 0.3837, 0.9908], ["Sc", 0.3648, 0.7317, 0.847], ["O", 0.5606, 0.3129, 0.3936], ["O", 0.3235, 0.7083, 0.4569], ["Sc", 0.6076, 0.4263, 0.5458], ["Sc", 0.8081, 0.4956, 0.0622], ["O", 0.16, 0.0037, 0.0156], ["O", 0.8679, 0.6674, 0.0735], ["Sc", 0.313, 0.5638, 0.3357], ["Al", 0.8939, 0.7416, 0.9283], ["O", 0.7309, 0.8274, 0.4686], ["O", 0.0353, 0.2869, 0.3624], ["O", 0.9399, 0.5585, 0.3676], ["O", 0.129, 0.7051, 0.6153], ["O", 0.5195, 0.7669, 0.6094], ["Sc", 0.4392, 0.8063, 0.1718], ["O", 0.1436, 0.0843, 0.3304], ["Al", 0.1999, 0.7976, 0.4919], ["O", 0.4539, 0.314, 0.9469], ["Sc", 0.421, 0.4461, 0.829], ["O", 0.0724, 0.767, 0.3981], ["O", 0.5749, 0.4401, 0.7379], ["Sc", 0.7786, 0.6475, 0.4043], ["O", 0.7598, 0.0681, 0.6599], ["O", 0.6667, 0.543, 0.9607], ["O", 0.36, 0.603, 0.7051], ["Sc", 0.3662, 0.3416, 0.1257], ["O", 0.6204, 0.0774, 0.4299], ["Sc", 0.8813, 0.9569, 0.7281], ["O", 0.8534, 0.7741, 0.286], ["O", 0.1881, 0.1328, 0.7169], ["Al", 0.0296, 0.6195, 0.5002], ["O", 0.8245, 0.8741, 0.9811], ["Sc", 0.0958, 0.1984, 0.1866], ["O", 0.7402, 0.8178, 0.7311], ["O", 0.528, 0.4376, 0.1588], ["O", 0.2995, 0.7859, 0.0217], ["O", 0.2337, 0.4312, 0.0222], ["O", 0.1652, 0.6096, 0.2141], ["Al", 0.619, 0.1148, 0.7138], ["Al", 0.1277, 0.7663, 0.7689], ["Sc", 0.3226, 0.0064, 0.6867], ["Al", 0.2425, 0.1285, 0.9714], ["O", 0.1657, 0.5131, 0.476], ["Al", 0.4275, 0.6495, 0.5638], ["O", 0.8242, 0.4092, 0.7551], ["O", 0.4088, 0.1065, 0.3522], ["Sc", 0.0382, 0.2072, 0.7845], ["O", 0.3556, 0.0642, 0.8754], ["O", 0.9532, 0.0941, 0.1438], ["O", 0.5178, 0.8801, 0.3147], ["Sc", 0.9065, 0.8772, 0.4405], ["Al", 0.8943, 0.3794, 0.609], ["O", 0.2597, 0.8514, 0.7551], ["O", 0.114, 0.2261, 0.9593], ["Al", 0.2776, 0.2441, 0.6421], ["O", 0.2811, 0.8989, 0.2389], ["O", 0.488, 0.9664, 0.0861]]}, "run_times": ["r²SCAN and HSE06 on the channel's crystal in our DFT code (8 atoms): 46 s on 16 vCPUs (Intel Xeon).", "melt and quench of the insulator on the channel with PET-MAD, 10 runs (245 atoms): 588 to 1,411 s each on 16 vCPUs (AMD EPYC, Intel Xeon).", "r²SCAN relaxation of the stack in our DFT code, 10 runs (245 atoms): 208 to 776 s each on 16 vCPUs (AMD EPYC, Intel Xeon).", "melt, quench and vibrations of the glass with PET-MAD, on its energy's gradient, 6 runs (115 atoms): 4,262 to 4,514 s each on 4 vCPUs (AMD EPYC).", "r²SCAN relaxation of the glass in our DFT code, 6 runs (115 atoms): 136 to 219 s each on 16 vCPUs (AMD EPYC, Intel Xeon).", "levels of the glass in our DFT code, once with HSE06 and twice with dielectric-dependent PBE0, 6 runs (115 atoms): 196 to 731 s each on 16 vCPUs (AMD EPYC, Intel Xeon)."]}